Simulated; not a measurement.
{"formula": "Ni3S2", "space_group": "R32", "property": "sound speeds, the Debye temperature, and rough estimates of the thermal conductivity", "method": {"name": "Christoffel's equation for sound, starting from the crystal as relaxed in revTPSS", "program": "VASP 6.6.1", "run_in": "revTPSS", "by_quantity": ["Debye temperature, longitudinal speed of sound, transverse speed of sound: revTPSS, from the elastic constants"], "in_general": "The elastic constants, from strained cells in the ground state's own method, give the speeds and the Debye temperature. Cahill's model gives the conductivity of a glass, and Slack's formula a rough one for the crystal, with no scattering calculated and the anharmonicity guessed from Poisson's ratio. In our test on 51 measured crystals, with r²SCAN's elastic constants, Slack's was typically off by a factor of 2.6, either way. The ground state's own program gives the stresses. Our own scripts fit the elastic constants to them, and apply the published formulas."}, "values": {"longitudinal_sound_speed_of_a_polycrystal_in_km/s": 6.03, "shear_sound_speed_of_a_polycrystal_in_km/s": 3.15, "Debye_mean_of_the_sound_speeds_in_km/s": 3.5, "highest_sound_speed_in_any_direction_in_km/s": 6.35, "lowest_sound_speed_in_any_direction_in_km/s": 2.76, "acoustic_impedance_of_a_polycrystal_in_MRayl": 37.2, "Debye_temperature_from_the_elastic_constants_in_K": 444, "least_lattice_thermal_conductivity_at_300_K_by_Cahill's_model_in_W/(m_K)": 1.07, "lattice_thermal_conductivity_at_300_K_by_Slack's_formula_in_W/(m_K)": null}, "structure": {"cell": {"a": 5.671, "c": 6.953}, "sites": [["Ni", "9d", 0.748, 0, 0], ["S", "6c", 0, 0, 0.2513]], "relaxed_in": "revTPSS", "starting_structure": "a measured one from the Crystallography Open Database"}, "notes_on_the_results": {"notes": ["Sound, from the elastic constants by VASP's revTPSS: in a polycrystal 6.03 km/s lengthwise and 3.15 in shear, from a bulk modulus of 143 GPa, a shear modulus of 61.1 GPa and a density of 6.18 g/cm³. Its acoustic impedance is 37.2 MRayl.", "The three waves' speeds in km/s are 6.17, 3.23 and 2.76 along a; 6.35, 3.08 and 3.08 along c. Over all directions they range from 2.76 to 6.35.", "Debye temperature: 444 K, from a mean speed of 3.50 km/s, which is over the single crystal's directions and weights the slowest waves most.", "Cahill's model gives 1.07 W/(m K) at 300 K for the conductivity that its lattice would have as a glass, which is roughly the least that it could have.", "In revTPSS it is a metal, whose electrons carry and scatter heat, so Slack's estimate is left out."]}, "run_times": {"this_calculation": ["The learned potential PET-OMat, finite-difference Hessian to precondition DFT's relaxation, 4 runs (5 atoms): 11 to 12 s each on 4 vCPUs (AMD EPYC), summing to 47 s.", "VASP, revTPSS relaxation in a fixed cell for the elastic constants, 4 runs (5 atoms, 17×17×17 k-mesh): from 19 min (3 steps) to 53 min (10 steps) on 32 vCPUs, summing to 2.0 h.", "Together these used 64 vCPU-hours."]}}